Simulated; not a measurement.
{"material": "amorphous Ge₁₂Si₈Te₈₀", "nominal_atomic_percent": {"Ge": 12.0, "Si": 8.0, "Te": 80.0}, "how_its_cells_were_made": "A learned potential (a NEP) cooled 6 melts of about 100 atoms (starting temperature 1200 K) at 0.7 K/ps, under 0.3 GPa, and another, PET-MAD, annealed them. VASP, in r²SCAN+rVV10 without spin, then relaxed each glass's atoms and volume at 0 K. The melts were cooled under a load, which was chosen to bring six trial glasses near their measured densities. So fast a quench leaves more disorder than a real glass has, and the composition may really crystallise or unmix.", "cell": "Number 5 of 6. One cell's values scatter about the glass's.", "atoms_in_the_cell": {"Ge": 12, "Si": 8, "Te": 80}, "structure": {"method": "A learned potential's quench, last relaxed in r²SCAN+rVV10 by our DFT code.", "cubic_cell_side_angstrom": 15.225, "positions_angstrom": {"Ge": [[3.99, 11.47, 2.22], [5.26, 9.11, 7.95], [14.03, 6.57, 4.63], [13.18, 14.11, 6.47], [10.31, 4.26, 5.36], [13.3, 8.18, 1.41], [4.09, 7.97, 13.23], [6.58, 7.35, 4.97], [7.04, 12.36, 7.73], [10.83, 6.54, 14.12], [11.8, 14.65, 10.13], [6.41, 13.65, 3.02]], "Si": [[12.31, 7.1, 7.65], [5.42, 4.34, 12.49], [3.75, 2.62, 1.87], [5.17, 11.98, 10.94], [0.17, 10.63, 3.76], [9.12, 4.07, 12.32], [10.74, 6.92, 10.56], [1.5, 10.23, 12.12]], "Te": [[8.03, 9.45, 4.36], [10.58, 1.64, 9.46], [14.57, 2.86, 9.82], [8.94, 1.61, 11.7], [14.48, 11.44, 12.36], [12.09, 11.77, 6.2], [4.07, 5.08, 7.41], [3.34, 4.7, 3.35], [6.67, 9.98, 11.16], [1.17, 5.36, 0.81], [1.58, 2.99, 6.98], [6.6, 3.6, 5.64], [2.48, 3.08, 14.93], [7.22, 5.08, 10.85], [3.81, 7.27, 10.73], [5.43, 13.02, 0.7], [9.52, 13.43, 0.5], [3.19, 3.96, 11.31], [1.41, 12.09, 2.08], [8.99, 13.38, 3.23], [14.65, 4.97, 13.83], [0.96, 3.68, 4.3], [5.54, 0.71, 4.04], [4.5, 9.0, 1.52], [11.85, 14.21, 12.67], [14.26, 14.32, 9.0], [12.96, 11.43, 3.53], [6.48, 13.9, 11.91], [6.3, 2.33, 13.71], [6.81, 5.49, 3.19], [11.53, 4.78, 11.74], [13.22, 14.95, 2.19], [6.22, 2.11, 1.57], [4.39, 8.84, 5.25], [7.86, 14.25, 6.23], [10.11, 5.56, 2.9], [12.01, 8.16, 5.43], [11.48, 10.25, 14.31], [8.16, 13.89, 9.64], [7.33, 9.09, 1.69], [3.36, 1.19, 11.2], [1.71, 8.98, 9.93], [1.06, 14.5, 14.45], [3.66, 0.39, 13.87], [1.72, 8.67, 14.11], [2.44, 7.23, 6.46], [12.9, 5.46, 2.41], [15.04, 5.58, 10.26], [6.5, 6.63, 7.57], [4.55, 12.42, 8.51], [10.56, 12.36, 9.61], [5.73, 2.37, 8.21], [2.85, 0.5, 2.9], [0.26, 1.18, 1.1], [13.9, 10.91, 0.39], [10.08, 5.97, 8.27], [11.4, 1.76, 2.22], [1.65, 13.24, 6.71], [1.03, 10.54, 6.12], [2.95, 12.31, 12.14], [0.45, 8.18, 3.08], [14.56, 5.82, 7.52], [9.46, 8.08, 12.4], [3.52, 1.0, 7.26], [9.06, 4.59, 14.81], [9.71, 0.94, 0.09], [15.15, 1.46, 12.13], [5.18, 5.94, 14.43], [11.34, 0.67, 6.2], [0.0, 14.57, 4.96], [8.76, 2.14, 4.71], [12.41, 8.59, 9.69], [12.68, 2.85, 5.06], [5.75, 9.93, 13.8], [7.88, 9.91, 7.8], [10.37, 8.48, 0.93], [13.58, 7.53, 13.89], [14.21, 11.58, 9.57], [12.71, 1.46, 13.51], [4.94, 12.16, 4.57]]}}, "density": {"method": "The volume that VASP's r²SCAN+rVV10 gave after the learned potential's quench.", "known_error": "It was about 4% under the measured density in 32 chalcogenide glasses and films.", "g_per_cm3": 5.32}, "thermal_conductivity": {"method": "Calculated by the harmonic theory of Allen and Feldman, in r²SCAN+rVV10 without spin, by our plane-wave PAW DFT code. That relaxed the cell's atoms again at its volume, to 0.003 eV/Å, and found its force constants by perturbation theory, at 300 eV and Γ. They were interpolated to 4×4×4 wavevectors. The long-ranged forces of the Born charges are left out in this cell, where the filled and empty levels at that k-point, which may be a defect's, lie within 0.5 eV, and the levels there are smeared by 0.05 eV. A mode's diffusivity sums its couplings to the others by the heat flux, and we gave that sum's delta function a Gaussian's standard deviation of 0.28 meV, which is four spacings of the lower half of the modes. The modes have Bose–Einstein statistics, and the structure is frozen at every temperature. Anharmonicity, the long free paths of sound waves, any electrons' heat and a film's interfaces are left out.", "known_error": "It usually reads low, and it failed its check on changes. For about 35 chalcogenide glasses and films at room temperature, it gave a median of about 0.75 of the measured value, and 0.6 to 1.15 for eight in ten. Most bulk selenides read about 0.7, as did Ge₂Sb₂Te₅, the best-measured film, while one laboratory's films and two Te-rich glasses mostly read high. It followed the changes among bulk Ge–Ga–Se glasses, but among like tellurides it did worse than assuming none. Other temperatures are unchecked, and many such glasses soften or crystallise below 600 K.", "cautions": ["Some of these results are doubtful; see the notes after them."], "at_300_k_w_per_m_k": 0.124, "along_x_y_and_z_at_300_k_w_per_m_k": [0.119, 0.127, 0.125], "by_temperature_w_per_m_k": {"100 K": 0.118, "150 K": 0.121, "200 K": 0.123, "250 K": 0.123, "300 K": 0.124, "400 K": 0.124, "500 K": 0.124, "600 K": 0.124}, "notes_on_the_results": {"cautions": ["In this cell, some interpolated modes away from Γ are imaginary, and are left out."]}}, "run_times": ["r²SCAN+rVV10 relaxation, perturbation theory and Allen–Feldman sums in our DFT code (100 atoms): 3,096 s on 16 vCPUs (AMD EPYC)."]}